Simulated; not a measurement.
{"formula": "Ca2ZnBiN", "space_group": "P4/mmm", "property": "relaxed structure and formation energy", "method": {"name": "r²SCAN", "program": "dft", "known_error": "On compounds other than oxides and halides in our tests, it missed measured formation enthalpies by 0.06 eV per atom and volumes by 1.6% on average. Its competing phases and elements may have used one too. Put on one zero, their energies agreed within 0.13 meV per atom in nine of ten, but about one magnetic run in fifty ended in another state."}, "notes": ["A learned potential took the relaxation's first steps, and DFT finished it. No distortion of lower symmetry was looked for, except any that an order of spins or orbitals brings, so the crystal may be unstable against one.", "The values with spin–orbit coupling rest on a further run, with no atom moved. All the others leave it out.", "The hull is built from a list of measured and predicted phases of these elements, in the same method. Most of those were relaxed by a learned potential and then loosely by DFT, which in a few left the potential's cell as it was.", "Without spin–orbit coupling, which lowers free atoms of Tl, Pb, Bi and Po, the cohesive energy is too high.", "The states at the Fermi level are averaged over about 0.1 eV.", "The formation energy is relative to fcc Ca, hcp Zn, rhombohedral Bi and N₂ molecules.", "Our list of phases has no other structure of this formula, so none was compared."], "values": {"formation_energy_eV_per_atom": -0.793, "energy_above_hull_meV_per_atom": 59, "cohesive_energy_eV_per_atom": 3.33, "band_gap_eV": 0.0, "states_at_fermi_level_per_eV_per_atom": 0.11, "unenhanced_sommerfeld_coefficient_mJ_per_K2_per_mol_of_atoms": 0.25, "density_g_per_cm3": 5.94, "volume_Å3_per_atom": 20.59, "magnetic_order": "none", "formation_energy_with_spin_orbit_eV_per_atom": -0.789, "band_gap_with_spin_orbit_eV": 0.0, "states_at_fermi_level_with_spin_orbit_per_eV_per_atom": 0.12, "dimensions_of_bonding": 3, "is_polar": false, "nearest_neighbours_Å": {"Zn–N": 2.03, "Ca–N": 2.52, "Ca–Bi": 3.23}, "neighbours": {"Ca": "2 N at 2.52 Å (180° apart), 4 Zn at 3.23 Å and 4 Bi at 3.23 Å", "Zn": "2 N at 2.03 Å (180° apart), 8 Ca at 3.23 Å and 4 Bi at 3.56 Å", "Bi": "8 Ca at 3.23 Å and 4 Zn at 3.56 Å", "N": "2 Zn at 2.03 Å (180° apart) and 4 Ca at 2.52 Å [NZn₂Ca₄ octahedron]"}, "shortest_distances_of_other_pairs_Å": {"Ca–Ca": 3.56}, "lowest_mixture_of_other_formulas": [{"formula": "CaZn2N2", "space_group": "P-3m1", "share_of_atoms": 0.334, "formation_energy_eV_per_atom": -0.546, "structure_is_from": "the Materials Project"}, {"formula": "Ca3BiN", "space_group": "Pm-3m", "share_of_atoms": 0.332, "formation_energy_eV_per_atom": -1.217, "structure_is_from": "the Materials Project"}, {"formula": "Ca9Zn4Bi9", "space_group": "Pbam", "share_of_atoms": 0.327, "formation_energy_eV_per_atom": -0.81, "structure_is_from": "the Materials Project"}, {"formula": "Ca4Zn51", "space_group": "R-3", "share_of_atoms": 0.007, "formation_energy_eV_per_atom": -0.196, "structure_is_from": "the Materials Project"}], "energy_above_that_mixture_meV_per_atom": 59}, "structure": {"cell": {"a": 5.033, "c": 4.065}, "sites": [["Ca", "2e", 0, 0.5, 0.5], ["Zn", "1a", 0, 0, 0], ["Bi", "1c", 0.5, 0.5, 0], ["N", "1b", 0, 0, 0.5]], "relaxed_in": "r²SCAN", "before_relaxation": {"source": "a calculated one from the Alexandria database", "space_group": "P4/mmm", "cell": {"a": 5.062, "c": 4.127}, "sites": [["Ca", "2e", 0, 0.5, 0.5], ["Zn", "1a", 0, 0, 0], ["Bi", "1c", 0.5, 0.5, 0], ["N", "1b", 0, 0, 0.5]]}}, "notes_on_the_results": {"notes": ["No moments survive from a start with parallel spins.", "Its electrons could fill whole bands, but these overlap the next by at least 0.83 eV."]}, "run_times": {"relaxation_and_ground_state": ["The learned potential PET-MAD, first guess at the structure, which DFT may not use (5 atoms): 15 s on 4 vCPUs (AMD EPYC).", "r²SCAN single point, 4 runs (5 atoms): from 5 s (300 k-points, light settings) to 9 s (800 k-points) on 4 vCPUs (AMD EPYC), summing to 29 s.", "r²SCAN relaxation (5 atoms, 350 k-points, 5 steps): 10 s on 4 vCPUs (AMD EPYC).", "r²SCAN single point with band energies (5 atoms, 432 k-points, bands at 207 k-points): 15 s on 4 vCPUs (AMD EPYC).", "r²SCAN single point with density of states (5 atoms, 224 k-points, 1,792-point k-mesh for the density of states): 13 s on 4 vCPUs (AMD EPYC).", "r²SCAN+SOC single point with density of states (5 atoms, 224 k-points, 1,792-point k-mesh for the density of states): 16 s on 16 vCPUs (AMD EPYC).", "Together these used 9.7 vCPU-minutes."]}}